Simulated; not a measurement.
{"formula": "SrAu6Ge2", "space_group": "C2/m", "property": "band gap", "method": {"name": "HSE06, without phonons or spin–orbit coupling", "program": "dft", "known_error": "In our tests HSE06 closed several narrow gaps, of up to 0.3 eV, and an optical one of 0.75 eV. A zero can also be false where the real crystal has a lower symmetry."}, "structure": {"cell": {"a": 9.912, "b": 6.99, "c": 5.432, "beta": 93.43}, "sites": [["Sr", "2a", 0, 0, 0], ["Au", "4h", 0, 0.2843, 0.5], ["Au", "8j", 0.2463, 0.2896, 0.255], ["Ge", "4i", 0.3864, 0, 0.0903]], "relaxed_in": "r²SCAN", "starting_structure": "a calculated one from the Alexandria database"}, "values": {"band_gap_eV": 0.0, "band_gap_with_spin_orbit_eV": null}, "ground_state": {"method": "r²SCAN", "program": "dft", "energy_above_hull_meV_per_atom": 85, "band_gap_eV": 0.0, "band_gap_with_spin_orbit_eV": 0.0, "magnetic_order": "none"}, "notes_on_the_results": {"notes": ["HSE06 with spin–orbit coupling wasn't run, since so plain a metal would have no gap with it either."]}, "run_times": {"this_property": ["HSE06 single point with band energies (9 atoms, 80 k-points, bands at 11 k-points): 49 s on 16 vCPUs (Intel Xeon)."]}}